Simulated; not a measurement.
{"formula": "Pb4ScSb3O13", "space_group": "R3m", "property": "band gap under pressure", "method": {"name": "r²SCAN, from cells of slightly less and more volume with the shape and atoms relaxed, at 0 K", "program": "dft", "known_error": "In our tests of r²SCAN on nine mostly stiff crystals without moments, the gap's dE/d ln V was on average 1.0 eV from the measured one and its dE/dP 7 meV per GPa, though a soft crystal's error per GPa can be many times that."}, "notes": ["The slopes leave out spin–orbit coupling, which can change them.", "The remaining notes are on the crystal's structure and ground state.", "The gap in r²SCAN is typically 20 to 30% too narrow, by our tests.", "With spin–orbit coupling a gap in r²SCAN is usually too narrow, so it needn't be nearer the real one than the gap without."], "caution": "Some of these results are doubtful; see the notes after them.", "values": {"gap_slope_with_pressure_meV_per_GPa": -1.9, "gap_slope_with_log_volume_eV": 0.27, "least_direct_gap_slope_with_log_volume_eV": -1.03, "hydrostatic_bulk_modulus_GPa": 141}, "structure": {"cell": {"a": 7.489, "c": 18.316}, "sites": [["Pb", "3a", 0, 0, 0], ["Pb", "9b", 0.166, 0.834, 0.8361], ["Sc", "3a", 0, 0, 0.5021], ["Sb", "9b", 0.1662, 0.8338, 0.336], ["O", "3a", 0, 0, 0.1246], ["O", "9b", 0.1317, 0.8683, 0.6902], ["O", "9b", 0.1353, 0.8647, 0.4398], ["O", "9b", 0.1951, 0.8049, 0.2313], ["O", "9b", 0.2026, 0.7974, 0.9828]], "relaxed_in": "r²SCAN", "starting_structure": "a calculated one from the Materials Project"}, "ground_state": {"method": "r²SCAN", "program": "dft", "energy_above_hull_meV_per_atom": 0, "band_gap_eV": 1.82, "band_gap_with_spin_orbit_eV": 1.7, "magnetic_order": "none"}, "notes_on_the_results": {"notes": ["With 2% less and more volume (steps of 0.02 in ln V), and the shape and atoms relaxed, the pressure changes by +2.96 and −2.69 GPa, which is a bulk modulus of 141 GPa. Each 1% of volume changes a by 0.33% and c by 0.35%.", "The r²SCAN gap changes by −5 meV when squeezed and by +6 meV when stretched, so dE/d ln V is 0.27 eV and dE/dP is −1.9 meV per GPa.", "The least direct gap changes by +17 meV when squeezed and by −24 meV when stretched, so its dE/d ln V is −1.03 eV and its dE/dP is 7.3 meV per GPa.", "A slope of under 1 eV in the volume is within the method's error, so even its sign is unsure."]}, "run_times": {"this_property": ["r²SCAN relaxation in a fixed cell, 5 runs (21 atoms, 5×5×5 k-mesh): from 10 s (1 step) to 36 s (6 steps) on 16 vCPUs (Intel Xeon), summing to 1.8 min.", "r²SCAN single point with band energies, 3 runs (21 atoms, 3×3×3 k-mesh, bands at 14 k-points): 23 to 25 s each on 4 vCPUs (Intel Xeon), summing to 71 s.", "Together these used 33 vCPU-minutes."]}}